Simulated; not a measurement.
{"formula": "V4GaAl", "space_group": "Cmmm", "property": "orbital make-up of the electronic states", "method": {"name": "r²SCAN, with Löwdin's projections of the states", "program": "our DFT code", "known_error": "In our tests on 61 crystals, our DFT code and VASP agreed within 0.05 eV on a centre and 1 point on a share nine times in ten, but another choice of orbitals often changes a share by 10 to 60% of itself, and typically moves a centre by 0.1 eV, or by 0.3 for an early metal's d and 0.7 for a metal's p."}, "notes": ["Our DFT code projects the states on free atoms' orbitals, made orthogonal by Löwdin's method, and our own script averages over energy, so counts and shares are approximate.", "A shell's centre is the mean energy of the middle 80% of its filled states, over all its element's atoms, and its marks are the means around their 10% and 90% points. Its count includes its share of the bonds, so a formally empty shell has one too.", "Energies are from the Fermi level, and states are counted down to −17 eV. A shell may have gaps between its marks, so its centre is a mean and needn't be a level. Weight in a distant band can pull a mark far out, and the centre too.", "Densities of states are of both spins, and are converged to about 5%, except beside narrow peaks and in dips. Those at the Fermi level are averaged over about 0.1 eV, so beside a steep edge they take in its tail.", "The rest of the states lies in shells that aren't named, such as most elements' outer s, or in no orbital, as between the atoms. Most metals' empty p shells aren't projected on, so their neighbours' counts and shares take in part of that weight."], "caution": "The crystal's structure or ground state is in some doubt; see the notes after the results.", "values": {"filled_shells": {"V 3d": {"electrons_per_atom": 4.0, "centre_eV": -1.44, "lower_mark_eV": -3.4, "upper_mark_eV": -0.3}, "Ga 4s": {"electrons_per_atom": 1.2, "centre_eV": -6.99, "lower_mark_eV": -8.6, "upper_mark_eV": -3.6}, "Ga 4p": {"electrons_per_atom": 2.6, "centre_eV": -2.97, "lower_mark_eV": -5.9, "upper_mark_eV": -0.8}, "Al 3p": {"electrons_per_atom": 2.4, "centre_eV": -2.84, "lower_mark_eV": -6.5, "upper_mark_eV": -0.7}}, "states_at_the_fermi_level_per_eV_per_atom": 0.82, "mean_states_per_eV_per_atom_in_ranges_from_the_fermi_level": {"−1.5 to 0 eV": 1.22, "−0.3 to 0 eV": 0.96, "0 to 0.3 eV": 0.62, "0 to 1.5 eV": 0.7}, "shares_at_the_fermi_level_percent": {"V 3d": 89, "Al 3p": 3, "Ga 4p": 3, "the rest": 5}, "states_at_the_fermi_level_per_eV_per_atom_of_its_element": {"V 3d": 1.09, "Ga 4s": 0.019, "Ga 4p": 0.13, "Al 3p": 0.14}}, "structure": {"cell": {"a": 4.421, "b": 8.585, "c": 4.437}, "sites": [["V", "4i", 0, 0.3222, 0], ["V", "4j", 0, 0.1798, 0.5], ["Ga", "2a", 0, 0, 0], ["Al", "2c", 0.5, 0, 0.5]], "relaxed_in": "r²SCAN", "starting_structure": "a calculated one from the Alexandria database"}, "ground_state": {"method": "r²SCAN", "program": "our DFT code", "energy_above_hull_meV_per_atom": 53, "magnetic_order": "antiferromagnetic"}, "notes_on_the_results": {"notes": ["Within 1.5 eV of the Fermi level the density of states, per eV and atom and averaged over about 0.1 eV, is highest (1.50) at −1.05 eV. It stays above half of that from −1.83 to +0.03 eV, which reaches beyond those 1.5 eV. Within 1.5 eV of the Fermi level it is lowest (0.47) at +0.35 eV.", "The remaining notes are on the crystal's structure and ground state.", "DFT often gives a metal weak moments that the real one lacks, so this one's may not be real.", "In its magnetic order, a distortion shifts atoms by up to 0.01 Å, which is averaged out in the structure that is given."]}, "run_times": {"this_property": ["Our DFT code, r²SCAN single point with density of states (12 atoms, 324 k-points, 2,312-point k-mesh for the density of states, spin-polarised): 91 s on 16 vCPUs (AMD EPYC)."]}}